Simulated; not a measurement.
{"step": "Al(CH3)2Cl* → Al(CH3)Cl* + CH3*", "covered_by": "PF3*, 3 in the cell, or 3.2 a nm²", "face": "NiAl(110)", "about": "Part of a network of reactions for the thermal atomic layer deposition of NiAl on itself. The slab was cut from the crystal at rev-vdW-DF2's lattice (a = 2.881 Å), and is 6.2 Å thick, with its lowest 50% of atoms held and Al and Ni outermost. In rev-vdW-DF2 it had the lowest surface energy of 8 endings of 5 low-index faces that aren't polar, each in its smallest cell, at chemical potentials midway between those of the film's equilibria with its two neighbouring solids. In rev-vdW-DF2's tests of this slab with Cl, CO and an adatom, a finer k-mesh than the energies' moved an energy of adsorption by up to 0.02 eV (1.2%), a wider cell (where the site was the same) by 0.01 eV (1.1%), and more held layers by 0.04 eV (2.9%), where the percentages are of those energies' mean size.", "method": "Plane-wave PAW DFT in our DFT code. rev-vdW-DF2 made the structures and vibrations, from starts that learned potentials proposed, and r²SCAN+rVV10, optB88-vdW and RPBE are single points on those structures. optB88-vdW is close kin to rev-vdW-DF2, so their agreement shows little. RPBE has no dispersion, so it binds large fragments too weakly, to the slab and to each other. A star marks what is adsorbed. Energies are electronic, with no zero-point energy unless they say so. PET-MAD ran with D3 dispersion. The slab is Al32Ni32, with its lowest 32 atoms held, in a cell of 0.94 nm² by 25 Å, with a dipole correction. Its k-mesh is 2×2 shifted for structures and 3×3 for energies, which are extrapolated from a Gaussian smearing of 0.2 eV. Each energy had a search for lower electronic states. rev-vdW-DF2's also tested for a magnet, and the other methods have spin only where it found one. In a bond or a structure the slab's atoms are marked (s) and the layer's (l), and z is from the slab's highest atom under the layer alone. Atoms count as bonded within 1.22 times the sum of their covalent radii plus 0.1 Å, and hollows of different stacking aren't told apart. Wavenumbers are with the slab held still, so by the reduced mass the stretch of a bond to one of its atoms is too low, by up to about half where that atom is much the lighter. The layer is held still too, so the stretch of a heavy atom's bond to one of its light atoms can be several times too low. The layer's copies are spectators, and whatever the equation names is added to them. Every structure has that same count, which stay whole on the slab but are arranged anew, and its energy is taken against the layer alone, as its own search arranged it, which needn't be the lowest way. What is added can squeeze the spectators into the rest of a small cell, which can cost more than on a wide face at this coverage. Only a metal atom that is added, bare or in a complex, may bond to spectators, and not if one of its ligands is their like. Any other bond to one counts as another species, and so as another step. Whether such a layer would form, or last at a process's temperature, isn't tested here. Each reactant and product is at its lowest found, in a cell of its own with the whole layer. But Al(CH3)2Cl* was sought by landing the free molecule, so a lower form may lie behind a barrier. A path may pass through such a form, and the values still count from the given one.", "the_layer_alone_in_rev-vdW-DF2": {"copies_by_their_bonds": {"P to 1 Ni": 3}}, "search": "The learned potential PET-MAD began 18 scans and 40 guesses with the bonds half made, tried tops in 64 further arrangements of the spectators, and refined the lowest. DFT tried 3 of its lowest paths, and a lower one may exist. Moves between sites, of the spectators too, are taken to be faster than the step.", "known_errors": ["Against 15 barriers of small molecules on Ru, Rh, Ir and NiAl, derived from measurements (three are those of functionals that match molecular beams, one of them RPBE), the mean absolute error was 0.41 eV (46% of the mean size) in rev-vdW-DF2, 0.50 (55%) in r²SCAN+rVV10, 0.35 (39%) in optB88-vdW and 0.16 (18%) in RPBE. On average rev-vdW-DF2 put the 7 from the gas 0.56 eV (77%) too low, the 5 splittings on the surface 0.29 eV (31%) too low and the 3 recombinations 0.28 eV (22%) too high. In rev-vdW-DF2, 29 differences between them of over 0.2 eV (0.87 on average) were 58% off, and 86% had the right sign. So rev-vdW-DF2 missed our pass mark (0.2 eV and 25%, with differences under 50% off and 85% right in sign). RPBE met it. Trends between faces are barely tested. No measured case had a halogen, a precursor or a large ligand, or was on Mo or a silicide.", "In all 26 whole reactions that were checked against tabulated enthalpies (of metal halides, carbonyls and RuO₄), all four methods put the way from the gaseous precursor to the film too far uphill, by a mean 1.6 to 1.9 eV a molecule (47% to 57% of the mean size). Their spread doesn't show this error, and how it's shared among the steps is unknown.", "That check is of clean faces. Among spectators only two values were checked, water's binding among O on Ru and CO's barrier to burning among O on Rh (with 0.44 of a layer, against the measured 0.5), and the mean absolute error was 0.18 eV (20% of the mean size) in rev-vdW-DF2, 0.33 (37%) in r²SCAN+rVV10, 0.18 (21%) in optB88-vdW and 0.27 (30%) in RPBE. These are too few for a pass.", "A lower arrangement may exist. A fragment that is no step's reactant has seldom had such a start.", "Of 161 random states and tops on covered faces, a search twice as long from another seed found one lower by over 0.1 eV for 29 (18%), by 1.12 eV at most, and only a higher one for 25. It found one for 1 of the 2 that had none.", "In 14 random cases with no spin in the narrower cells, VASP's r²SCAN+rVV10 gave the saddles' heights over their two ends within 0.008 eV of this program's on average (1.0% of their mean size), and 0.04 eV at worst."], "outcome": "The top is a saddle that was converged on DFT's forces, with a negative curvature along its mode. DFT relaxations from its two sides gave the structures before and after it. Those could stop at 0.05 eV/Å, so either may be a shelf and no true minimum.", "top_above_the_reactants_eV": {"covered": {"rev-vdW-DF2": 0.29, "r²SCAN+rVV10": 0.22, "optB88-vdW": 0.42, "RPBE": 0.51, "range": "0.29 eV, 81% of their mean size (0.20 eV without RPBE)"}, "clean": {"rev-vdW-DF2": 0.27, "r²SCAN+rVV10": 0.26, "optB88-vdW": 0.29, "RPBE": 0.32}}, "top_above_the_free_molecule_eV": {"covered": {"rev-vdW-DF2": -0.52, "r²SCAN+rVV10": -0.81, "optB88-vdW": -0.52, "RPBE": 1.25, "range": "2.06 eV, 266% of their mean size (0.29 eV without RPBE)", "signs": "differ, but only by RPBE's"}, "clean": {"rev-vdW-DF2": -0.89, "r²SCAN+rVV10": -1.02, "optB88-vdW": -0.92, "RPBE": 0.06}}, "rise_of_the_top_from_the_clean_face_eV": {"rev-vdW-DF2": 0.37, "r²SCAN+rVV10": 0.21, "optB88-vdW": 0.4, "RPBE": 1.19, "range": "0.98 eV, 181% of their mean size (0.19 eV without RPBE)", "signs": "agree"}, "entrance": "PET-MAD pressed the molecule through the layer onto the slab and lifted it off in several ways, and DFT relaxed only the highest point of the lowest one or two, with the height of its centre held and springs that keep its bonds from stretching far, which can raise it. A point whose layer then moved by over 0.8 Å is passed over, so the easiest way in may be lower. It lay 4.7 Å from the slab, and at -0.30 eV against the free molecule in rev-vdW-DF2. So no clear barrier over the gas was seen, but the potential may hide one further in.", "rates": {"about": "By transition-state theory, at kT/h over the highest in free energy of the top and the two sides, with no tunnelling, diffusion or count of equivalent paths. Where two fragments meet, a constant is per site, and is to be multiplied by both coverages. The adsorbate's atoms vibrate harmonically on a rigid slab, with imaginary modes and those under 50 cm⁻¹ raised to that, which understates the entropy of what is loosely bound. They leave out the layer's own vibrations and the entropy of its arrangements. The products apart have no energy here, so no rise to them is counted.", "°C": [200, 300, 400], "forward": {"rev-vdW-DF2_zero_point_change_to_the_top_eV": -0.02, "rev-vdW-DF2_prefactor_over_the_top_at_300_°C_per_s": "1.6e+12", "log10_rate_constant_per_s": {"rev-vdW-DF2": [9.3, 9.8, 10.2], "r²SCAN+rVV10": [10.0, 10.4, 10.7], "optB88-vdW": [7.9, 8.7, 9.2], "RPBE": [6.9, 7.8, 8.5], "range": [3.1, 2.6, 2.2], "range_without_RPBE": [2.1, 1.7, 1.5]}}, "from_the_gas": {"about": "Of an ideal gas that is trapped at every collision, and then either leaves or takes this step, on 15 sites a nm². It assumes a free way to where the path begins, which may be a ready hole in the layer, so the real chance may be orders of magnitude lower.", "collisions_per_site_and_s_at_10_Pa": [8400.0, 7600.0, 7000.0], "log10_chance_per_collision_if_the_way_in_is_free": {"rev-vdW-DF2": [-1.4, -2.1, -2.6], "r²SCAN+rVV10": [0.0, -0.1, -0.6], "optB88-vdW": [-1.4, -2.1, -2.6], "RPBE": [-20.1, -17.6, -15.8], "range": [20.1, 17.5, 15.2], "range_without_RPBE": [1.4, 2.0, 2.0]}}}, "in_rev-vdW-DF2": {"apart": {"Al(CH3)2Cl*": "Al to 1 Ni; Cl to 1 Al", "CH3*": "C to 1 Al and 2 Ni"}, "along_the_path": {"before": {"eV_against_the_top_on_the_structures_mesh": -0.1, "parting_Al1–C2_Å": 2.21, "bonded": "Al to 2 Al and 2 Ni; C to 1 Ni; Cl to 1 Al"}, "top": {"eV_against_the_top_on_the_structures_mesh": 0.0, "parting_Al1–C2_Å": 2.8, "bonded": "Al to 2 Al and 2 Ni; C to 1 Ni; Cl to 1 Al"}, "after": {"eV_against_the_top_on_the_structures_mesh": -0.2, "parting_Al1–C2_Å": 3.73, "bonded": "Al to 2 Al and 2 Ni; C to 1 Al and 2 Ni; Cl to 1 Al"}}, "at_the_top": {"bonds_to_the_slab_Å": {"Al1–Ni(s)": [2.4, 2.56], "Al1–Al(s)": [2.83, 2.92], "C2–Ni(s)": [2.07], "Cl10–Al(s)": [2.52]}, "own_bonds_Å": {"Al1–C6": 1.96, "Al1–Cl10": 2.25}, "bader_charge_e": 0.11, "bader_charges_e": {"Al1": 1.89, "C2": -0.37, "C6": -0.72, "Cl10": -0.82}, "work_function_eV": {"the_layer_alone": 5.2, "with_it": 4.97}, "wavenumbers_cm-1": "51i 94 99 116 135 137 153 179 190 202 244 370 372 610 630 651 656 672 1177 1193 1373 1393 1400 1411 2777 2946 2970 3012 3040 3085", "to_the_nearest_spectators_Å": ["H5–F(l) 2.18", "Cl10–P(l) 3.30", "Al1–F(l) 3.50"], "structure_Å": "Al1 0.00 0.00 1.84; C2 1.80 2.14 1.79; H3 2.33 1.38 2.38; H4 2.51 3.00 1.77; H5 0.96 2.52 2.38; C6 -0.79 0.48 3.56; H7 -0.91 -0.47 4.12; H8 -1.77 0.96 3.52; H9 -0.11 1.12 4.14; Cl10 1.67 -1.37 2.48; Al(s) -1.44 1.34 -0.20; Al(s) 1.98 -1.09 -0.01; Ni(s) 1.12 1.38 -0.01; Ni(s) -0.53 -0.95 -0.30; F(l) -0.83 3.68 2.85; P(l) 4.88 -0.76 2.04; F(l) -1.72 -2.78 3.09"}}, "notes": ["In RPBE the reactant lies above the free molecule at this structure, so barriers and rates from that state mean little there."], "doubts": ["Some of these results are doubtful; see the notes after them."], "notes_on_the_results": {"doubts": ["On PET-MAD 7 of 56 starts of Al(CH3)2Cl* broke up, so it may split where it reaches the slab, as most of those starts put it in a ready hole in the layer. Its state is only the lowest that stayed whole."]}, "run_times": ["a search for a fragment's layers with the learned potential PET-MAD (96 atoms): 1,125 s on 16 vCPUs (AMD EPYC).", "anneals by molecular dynamics, and relaxations with a learned potential, and not DFT (76 atoms): 105 s on one shared H100.", "relaxations with a learned potential, and not DFT (76 atoms): 1 s on one shared H100.", "rev-vdW-DF2 relaxation of a slab in our DFT code, 5 runs (76 atoms): 41 to 135 s each on 16 vCPUs (AMD EPYC, Intel Xeon).", "rev-vdW-DF2 single point on a slab in our DFT code, with a search for lower electronic states, 4 runs (76 to 86 atoms): 14 to 475 s each on 16 vCPUs (AMD EPYC, Intel Xeon).", "a search for a fragment's poses with the learned potential PET-MAD (74 atoms): 633 s on 16 vCPUs (AMD EPYC).", "a search for a step's saddles with the learned potential PET-MAD, 2 runs (74 to 86 atoms): 426 to 1,235 s each on 16 vCPUs (AMD EPYC).", "a search for a fragment's poses among spectators with the learned potential PET-MAD (86 atoms): 1,097 s on 16 vCPUs (Intel Xeon).", "rev-vdW-DF2 search for a saddle and its ends in our DFT code, with the learned potential PET-MAD choosing the steps (86 atoms): 501 s on 16 vCPUs (AMD EPYC).", "r²SCAN+rVV10 single point on a slab in our DFT code, with a search for lower electronic states, 2 runs (76 to 86 atoms): 133 to 190 s each on 16 vCPUs (AMD EPYC, Intel Xeon).", "optB88-vdW single point on a slab in our DFT code, with a search for lower electronic states, 2 runs (76 to 86 atoms): 37 to 42 s each on 16 vCPUs (AMD EPYC).", "RPBE single point on a slab in our DFT code, with a search for lower electronic states, 2 runs (76 to 86 atoms): 26 to 139 s each on 16 vCPUs (AMD EPYC, Intel Xeon).", "rev-vdW-DF2 force constants of an adsorbate by finite differences in our DFT code, 2 runs (86 atoms): 299 to 487 s each on 16 vCPUs (AMD EPYC)."]}